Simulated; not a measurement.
{"formula": "PuOs3B2", "space_group": "P6/mmm", "property": "optical response and colour of a metal", "method": {"name": "r²SCAN", "program": "dft", "known_error": "In our tests on 21 metals, its reflectance near 633 nm missed the measured one by 4 percentage points in the median, but by 19 to 28 in copper, TiN and AuAl₂, and in an earlier test by 38 in VN."}, "notes": ["The spectrum is that of independent particles, without local fields or spin–orbit coupling. The free electrons' damping isn't calculated, but taken as 0.1 eV. The transitions between bands are smeared by 0.1 eV, and their lifetimes, which would smooth peaks and dips, are left out.", "A reflectance is a flat surface's at normal incidence, and the colour is that of its mirror reflection in daylight. They and ε are means over polarisations. The film is free-standing and has that mean ε, and the sunlight is AM1.5G. The sphere is far smaller than the wavelength, and a value for a range is a mean over photon energy. The dip is the lowest clear local minimum from 390 to 750 nm, and its place is only rough.", "These are the figures of the magnetic order that is given, and can change much with that order. The plasma energy and colour can be far off if the moments are false. Correlation, which makes the electrons of a narrow f band heavier, is left out, so the real plasma energies are probably lower. r²SCAN misplaces the f levels of Pu, so the transitions from or to them are unreliable.", "The lowest plasmon is taken as the first energy at which ε₁ rises through zero with an ε₂ under 2, or under 5 if that zero is sharp. The strongest peak of energy loss can lie far higher. Over 8 eV ε₁ often grazes zero, so the plasmon can be many eV wide, and another zero could have counted. Its energy hasn't been tested against measurement.", "The remaining notes are on the crystal's structure and ground state.", "A partly filled 5f shell has several states in r²SCAN, and a calculation can end in one that is up to 0.1 eV per atom above the lowest, with another gap and another ranking of the magnetic orders. In our tests, r²SCAN's volumes for metals with moments on plutonium ran from 6% too small to 10% too large.", "The ground state's moments on plutonium are the spins alone, without the orbital moments that spin–orbit coupling brings. The real moments on plutonium, and their order, may be quite different, and in many such metals they vanish.", "DFT can miss strong correlation in the 5f bands of plutonium, so the real states at the Fermi level may be quite different.", "r²SCAN can give a metal moments that are too large, or that the real one lacks, and can choose the wrong order."], "values": {"unscreened_plasma_energy_of_free_electrons_eV": 3.42, "least_unscreened_plasma_energy_over_polarisations_eV": 3.05, "polarisation_of_plasmon_and_onset": "along c", "lowest_plasmon_eV": 17.01, "interband_onset_eV": null, "reflectance_percent": {"450 nm": 44, "550 nm": 44, "633 nm": 52, "650 nm": 53}, "permittivity_at_633_nm": {"ε1": -2.4, "ε2": 17}, "dip_in_reflectance": {"wavelength_nm": 480, "reflectance_percent": 42}, "interband_ε2": {"0.5 eV": 81, "0.75 eV": 59, "1 eV": 43, "1.25 eV": 35, "1.5 eV": 27, "2 eV": 16, "3 eV": 17, "5 eV": 11}, "plasmonic_quality_−ε1/ε2_at_633_nm": 0.14, "colour_CIELAB": {"L*": 73, "a*": 5, "b*": 2, "C*": 5}, "sunlight_absorbed_by_an_opaque_piece_percent": 43, "daylight_through_a_10_nm_film_percent": 32, "width_of_hyperbolic_range_eV": 0.0, "absorption_of_a_small_sphere_in_water_um2_per_um3": {"400 to 700 nm": 13, "700 to 1350 nm": 4.9}, "mean_interband_ε2_from_800_to_2500_nm": 47}, "structure": {"cell": {"a": 5.569, "c": 2.967}, "sites": [["Pu", "1a", 0, 0, 0], ["Os", "3g", 0.5, 0, 0.5], ["B", "2c", "1/3", "2/3", 0]], "relaxed_in": "r²SCAN", "starting_structure": "a calculated one from the Materials Project"}, "ground_state": {"method": "r²SCAN", "program": "dft", "energy_above_hull_meV_per_atom": 34, "magnetic_order": "antiferromagnetic"}, "notes_on_the_results": {"notes": ["The free electrons' plasma energy is 3.42 eV (3.2 across c and 3.7 along c). The plasmon is given for light polarised along c, where the crystal conducts best. That polarisation's ε₁ first rises through zero at 1.89 eV, but with an ε₂ of 10 that is too damped to count as a plasmon. The lowest zero that is sharp, or has little loss, is the plasmon at 17.01 eV.", "Up to 8 eV, the mean ε₂ of the transitions between bands has a local peak of 20 at 3.8 eV. For light polarised along c, the ε₂ of the transitions between bands is already over 1 at 0.3 eV, the lowest energy that is looked at, so no onset is given. A clear window, in which it stays under 1 just above the plasmon, is looked for only where the plasmon lies under 5 eV.", "At 633 nm, by axis, ε is −4.4 + 21i across c and 1.5 + 10i along c. Depending on the polarisation, it reflects 59% across c and 39% along c, a contrast of 20 points.", "The absorption of a small sphere of it in water has no strong, clear peak between 0.5 and 5 eV, but rises to 46 μm² per μm³ by 5 eV. The sphere's plasmon needs ε₁ near −3.5 and a small ε₂.", "From 6.10 eV to 8 eV, the highest that is looked at, ε₁ is negative for one polarisation and positive for another, and that is the widest of several such stretches. But to count as hyperbolic it has to be larger in size than ε₂ in both, and no such range is 0.05 eV wide. Within that stretch it comes nearest at 7.21 eV, where ε is 1.4 + 6.9i across c and −1.9 + 9.3i along c."]}, "run_times": {"this_property": ["r²SCAN single point with independent-particle optics (12 atoms, 1,000 k-points, 105 empty bands, k·p interpolation between the k-points, spin-polarised): 86 min on 16 vCPUs (AMD EPYC)."]}}